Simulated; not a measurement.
{"molecule": "NiCl2", "what": "How nickel dichloride ionises, takes up an electron and breaks into ions, in the gas", "formula": "Cl2Ni", "about": "Each species is calculated as one molecule in vacuum, in its lowest form found. Molecules are chosen to fill series, and some have never been made.", "series": ["The ions of MCl2, in the gas", "The ions of NiClX, in the gas", "The ions of NiX2, in the gas", "The ions of NiH₂₋ₙClₙ, in the gas", "The ions of NiF₂₋ₙClₙ, in the gas", "The ions of NiCl₂₋ₙBrₙ, in the gas", "The ions of NiCl₂₋ₙ(NH2)ₙ, in the gas", "The ions of NiCl₂₋ₙ(OH)ₙ, in the gas", "Ions by the loss of Cl from MCl2, in the gas", "Ions by the loss of Cl from NiClX, in the gas", "Ions by the loss of X from NiClX, in the gas", "Ions by the loss of X from NiX2, in the gas"], "method": {"program": "PySCF 2.15.1, with density fitting. Our own code converges most of its orbitals, by direct minimisation, moves the atoms, and does some of its sums in a faster order.", "structures": "Relaxed in ωB97X-D3(BJ) and def2-TZVP (def2-SVP on C and H past 12 atoms), with core potentials beyond Kr, and with diffuse s and p functions for an anion. Differences of its forces gave the harmonic vibrations. Hirshfeld's charges and spins rest on spherical, spin-restricted Hartree–Fock atoms in their ground configurations, with fractional fillings.", "search": "A neutral's shapes, conformers and spins were searched with the learned potential OrbMol-v2, and then with DFT. Each ion was relaxed in its likely spins, first in def2-SVP, from the neutral's structure, from forms that the potential proposed and, with up to 8 atoms, from stretched and bent ones. It's the lowest form that any start reached, even if its bonds changed. Other isomers weren't searched for, and may lie lower.", "energies": "Differences of single points on those structures, with all electrons and scalar relativity (X2C), in x2c-TZVPPall with diffuse s, p and d functions (on H, x2c-TZVPall with a diffuse s). Each electronic state is the lowest found in ωB97X-D3(BJ), and the other methods start from it. Open shells are unrestricted, and so is a singlet where that was found to lower it. The main method is ωB97M-V, whose VV10 term is added after convergence, and B2GP-PLYP is a double hybrid. Each species has the spin that is lowest in ωB97M-V, unless all three other functionals put another lower. PBE0, and r²SCAN more so, tend to spread a hole or an extra electron too widely, which makes such ions too stable. An anion counts only if it holds its electron, in ωB97M-V and at its own structure, since the energy of one that doesn't depends on the basis.", "CCSD(T)": "On BHandHLYP's determinant of the same state, in x2c-QZVPPall with diffuse s to f functions (on H, x2c-TZVPPall with diffuse s and p). The empty orbitals are cut to the natural ones with fillings over about 10⁻⁴, and MP2 adds the rest. The valence is correlated, with the outer core of groups 1 to 12 and the filled d shell of groups 13 and 14. It isn't extrapolated to a complete basis.", "shared_terms": "Every method's value includes the same spin–orbit shift, from two-component X2C with Boettger's screening, in a split-valence basis, with 30% exact and 70% non-collinear Slater exchange, whose spin part is scaled where a transition metal's spin would otherwise change. In tests that scaling itself lowered a state by up to 0.14 eV (2% of an ionisation energy), and which states had it isn't recorded. The shift can also miss much of a degenerate level's lowering, which matters most in small radicals of heavy metals. Adiabatic values and thresholds are for 0 K, with the same unscaled zero-point energies. Vertical ones have none. An affinity is positive where the anion lies below the neutral.", "neutrals_whose_search_was_refined_in_PBE0-D3(BJ)_in_dft": ["NiCl2", "NiCl"]}, "checks_against_measurements": ["On 24 measured vertical ionisation energies of transition metals' compounds (d⁰ and d¹⁰ halides and oxides, metallocenes and two carbonyls), ωB97M-V is off by a mean of 0.22 eV (2.3%), which passes the limit of 5% that was set beforehand, as do its trends. It had no case like this one, so this counts as unchecked.", "On 23 measured adiabatic ionisation energies of transition metals' compounds (small oxides, carbonyls, Cp compounds and three monofluorides), ωB97M-V is off by a mean of 0.22 eV (2.9%), which passes the limit of 5% that was set beforehand, as do its trends. It had no case like this one, so this counts as unchecked.", "On 36 measured adiabatic electron affinities of transition metals' compounds (mostly oxides and carbonyls, with only two halides), ωB97M-V is off by a mean of 0.20 eV (9.8%), which passes the limit of 12% that was set beforehand, as do its trends. It had no case like this one, so this counts as unchecked.", "On 14 measured vertical detachment energies (two thirds of them of metal halides' closed-shell anions), ωB97M-V is off by a mean of 0.13 eV (2.7%), but that is too few to judge. It gave no value for 1 more. Its mean signed error is -2.0%, and its largest is 0.22 eV. Its differences between related molecules are 17% off, and 5 of the 5 that are clearly not zero have the right sign. The other methods' mean errors are PBE0-D3(BJ) 11.1% on 14, r²SCAN-D4 15.0% on 14, B2GP-PLYP-D3(BJ) 5.4% on 14, CCSD(T) 1.2% on 14.", "On 16 measured thresholds of dissociative ionisation (of halomethanes, three hydrides and three carbonyls), ωB97M-V is off by a mean of 0.25 eV (2.1%), which passes the limit of 3% that was set beforehand, as do its trends. It had no case like this one, so this counts as unchecked.", "Vertical affinities and the other thresholds have no check of their own."], "check_of_the_search": "120 of these molecules, of up to 25 atoms, were drawn at random and calculated again from other starts, with twice the search. Of 63 main-group ones, 59 kept their ionisation energies and adiabatic affinity within 0.05 eV (about 0.5% of an ionisation energy), and in 1 a value changed by over 0.2 eV or only one search found the ion. Of 57 with a transition metal, 54 kept their ionisation energies and adiabatic affinity within 0.05 eV (about 0.5% of an ionisation energy), and in none a value changed by over 0.2 eV or only one search found the ion.", "check_in_a_second_code": "Psi4 1.11 repeated ωB97M-V's single points for 56 small molecules drawn at random, from its own first guess and with no search for the electronic state. Of 99 adiabatic ionisation energies and affinities, 88 agree within 0.02 eV (about 0.2% of an ionisation energy, or 1% of an affinity), and 9 differ by over 0.1 eV. In 8 of those Psi4's total energies are the higher, as they would be if it stopped in a higher state. The median difference is 0.3 meV. ", "doubts": ["Some of these results are doubtful; see the notes after them."], "ionisation": {"vertical_ionisation_energy": {"eV": {"ωB97M-V": 11.49, "PBE0-D3(BJ)": 11.06, "r²SCAN-D4": 10.76, "B2GP-PLYP-D3(BJ)": 11.4, "CCSD(T)": 11.46}, "agreement": "They agree on its sign, and span 0.73 eV (6% of ωB97M-V's).", "of_which_eV": {"spin–orbit": 0.0}}, "adiabatic_ionisation_energy": {"eV": {"ωB97M-V": 11.39, "PBE0-D3(BJ)": 11.26, "r²SCAN-D4": 11.34, "B2GP-PLYP-D3(BJ)": 11.43, "CCSD(T)": 11.57}, "agreement": "They agree on its sign, and span 0.31 eV (3% of ωB97M-V's).", "of_which_eV": {"zero-point": -0.01, "spin–orbit": 0.0}}, "the_ion's_relaxation_from_the_neutral's_structure_in_ωB97M-V_eV": -0.09, "the_orbital_that_is_emptied_in_ωB97M-V": {"percent_on": {"Ni 3d": 77, "Cl 3p": 15, "Ni 4s": 7}, "rms_radius_Å": 1.1, "without_that_electron_it_is_a": "quartet"}}, "attachment": {"vertical_electron_affinity": {"eV": {"ωB97M-V": 2.88, "PBE0-D3(BJ)": 2.79, "r²SCAN-D4": 2.64, "B2GP-PLYP-D3(BJ)": 3.35, "CCSD(T)": 3.02}, "agreement": "They agree on its sign, and span 0.71 eV (25% of ωB97M-V's).", "of_which_eV": {"spin–orbit": 0.03}}, "adiabatic_electron_affinity": {"eV": {"ωB97M-V": 2.96, "PBE0-D3(BJ)": 2.83, "r²SCAN-D4": 2.64, "B2GP-PLYP-D3(BJ)": 3.43, "CCSD(T)": 3.05}, "agreement": "They agree on its sign, and span 0.79 eV (27% of ωB97M-V's).", "of_which_eV": {"zero-point": 0.01, "spin–orbit": 0.03}}, "anion's_vertical_detachment_energy": {"eV": {"ωB97M-V": 3.08, "PBE0-D3(BJ)": 2.97, "r²SCAN-D4": 2.81, "B2GP-PLYP-D3(BJ)": 3.55, "CCSD(T)": 3.2}, "agreement": "They agree on its sign, and span 0.74 eV (24% of ωB97M-V's).", "of_which_eV": {"spin–orbit": 0.03}}, "the_ion's_relaxation_from_the_neutral's_structure_in_ωB97M-V_eV": -0.07, "the_extra_electron's_orbital_in_the_relaxed_anion_in_ωB97M-V": {"percent_on": {"Ni 3d": 88, "Cl 3p": 11}, "rms_radius_Å": 1.1, "without_that_electron_it_is_a": "triplet"}}, "breaking": {"a_threshold_is": "The least energy that an electron has to bring, for two parts at rest in their lowest forms. An ion can appear later than that, since no barrier or rate of breaking is calculated, and attachment happens only at the molecule's resonances, which aren't calculated either. A negative threshold means that the step gives out energy. To break a bond into neutrals or an ion pair, an electron usually has to excite the molecule first, which can take several eV more than the energy given. Only the breaks that are listed were calculated, and another, such as one within a ligand or the loss of H2 or HX, may need less.", "breaks": [{"parts": [{"species": "NiCl", "name": "nickel monochloride", "spins": {"NiCl": "doublet", "NiCl⁺": "triplet", "NiCl⁻": "triplet"}, "in_ωB97M-V_eV": {"adiabatic ionisation energy": 9.22, "adiabatic electron affinity": 1.34}}, {"species": "Cl", "name": "chlorine atom", "spins": {"Cl": "doublet", "Cl⁺": "triplet", "Cl⁻": "singlet"}, "in_ωB97M-V_eV": {"adiabatic ionisation energy": 12.99, "adiabatic electron affinity": 3.59}}], "thresholds": [{"bond dissociation energy at 0 K": "NiCl2 → NiCl + Cl", "eV": {"ωB97M-V": 3.74, "PBE0-D3(BJ)": 3.9, "r²SCAN-D4": 4.28, "B2GP-PLYP-D3(BJ)": 4.28, "CCSD(T)": 3.92}, "agreement": "They agree on its sign, and span 0.54 eV (14% of ωB97M-V's).", "of_which_eV": {"zero-point": -0.04, "spin–orbit": -0.07}}, {"dissociative ionisation": "e⁻ + NiCl2 → NiCl⁺ + Cl + 2 e⁻", "eV": {"ωB97M-V": 12.96, "PBE0-D3(BJ)": 12.95, "r²SCAN-D4": 13.1, "B2GP-PLYP-D3(BJ)": 12.98, "CCSD(T)": 13.1}, "agreement": "They agree on its sign, and span 0.15 eV (1% of ωB97M-V's).", "of_which_eV": {"zero-point": -0.03, "spin–orbit": -0.04}, "dissociation_energy_of_NiCl2⁺_into_these_in_ωB97M-V_eV": 1.57}, {"dissociative ionisation": "e⁻ + NiCl2 → NiCl + Cl⁺ + 2 e⁻", "eV": {"ωB97M-V": 16.73, "PBE0-D3(BJ)": 16.88, "r²SCAN-D4": 17.31, "B2GP-PLYP-D3(BJ)": 17.17, "CCSD(T)": 16.82}, "agreement": "They agree on its sign, and span 0.58 eV (3% of ωB97M-V's).", "of_which_eV": {"zero-point": -0.04, "spin–orbit": -0.04}, "dissociation_energy_of_NiCl2⁺_into_these_in_ωB97M-V_eV": 5.34}, {"dissociative attachment": "e⁻ + NiCl2 → NiCl⁻ + Cl", "eV": {"ωB97M-V": 2.4, "PBE0-D3(BJ)": 2.46, "r²SCAN-D4": 2.64, "B2GP-PLYP-D3(BJ)": 2.61, "CCSD(T)": 2.52}, "agreement": "They agree on its sign, and span 0.24 eV (10% of ωB97M-V's).", "of_which_eV": {"zero-point": -0.05, "spin–orbit": -0.04}, "dissociation_energy_of_NiCl2⁻_into_these_in_ωB97M-V_eV": 5.35}, {"dissociative attachment": "e⁻ + NiCl2 → NiCl + Cl⁻", "eV": {"ωB97M-V": 0.15, "PBE0-D3(BJ)": 0.38, "r²SCAN-D4": 0.71, "B2GP-PLYP-D3(BJ)": 0.77, "CCSD(T)": 0.4}, "agreement": "They agree on its sign, and span 0.62 eV (413% of ωB97M-V's).", "of_which_eV": {"zero-point": -0.04, "spin–orbit": -0.03}, "dissociation_energy_of_NiCl2⁻_into_these_in_ωB97M-V_eV": 3.11}, {"ion pair": "e⁻ + NiCl2 → NiCl⁺ + Cl⁻ + e⁻", "eV": {"ωB97M-V": 9.37, "PBE0-D3(BJ)": 9.43, "r²SCAN-D4": 9.53, "B2GP-PLYP-D3(BJ)": 9.47, "CCSD(T)": 9.57}, "agreement": "They agree on its sign, and span 0.20 eV (2% of ωB97M-V's).", "of_which_eV": {"zero-point": -0.03, "spin–orbit": 0.0}}]}], "notes": ["In ωB97M-V the lowest dissociative ionisation here is e⁻ + NiCl2 → NiCl⁺ + Cl + 2 e⁻, at 12.96 eV. It's the lowest in the other methods too.", "In ωB97M-V the lowest dissociative attachment here is e⁻ + NiCl2 → NiCl + Cl⁻, at 0.15 eV. It's the lowest in the other methods too."]}, "structures": [{"species": "NiCl2", "spin": "triplet", "⟨S²⟩_in_ωB97M-V": 2.01, "spins_relaxed": ["singlet", "triplet"], "in_ωB97X-D3(BJ)": {"parts": [{"part": "Ni", "count": 1, "Hirshfeld_charge_e": 0.41, "Hirshfeld_spin": 1.64}, {"part": "Cl", "count": 2, "distances_Å": {"Ni–Cl": 2.065}, "Hirshfeld_charge_e": -0.2, "Hirshfeld_spin": 0.18}], "angles_degrees": {"Cl–Ni–Cl": [180]}, "zero_point_energy_eV": 0.064, "harmonic_wavenumbers_cm⁻¹": "77 79 359 522", "atoms_Å": "Ni 0.000 0.000 0.000; Cl -1.723 0.457 1.043; Cl 1.723 -0.457 -1.043"}}, {"species": "NiCl2⁺", "spin": "doublet", "⟨S²⟩_in_ωB97M-V": 1.5, "spins_relaxed": ["doublet", "quartet", "sextet"], "electronic_energies_of_other_low_spins_over_this_one_eV": {"quartet": {"ωB97M-V": 0.07, "PBE0-D3(BJ)": -0.19, "r²SCAN-D4": -0.57, "B2GP-PLYP-D3(BJ)": 0.11}}, "starts_relaxed": {"by the learned potential": 48, "by DFT": 14}, "in_ωB97X-D3(BJ)": {"parts": [{"part": "Ni", "count": 1, "Hirshfeld_charge_e": 0.79, "Hirshfeld_spin": 1.64}, {"part": "Cl", "count": 2, "distances_Å": {"Ni–Cl": 2.132}, "Hirshfeld_charge_e": 0.1, "Hirshfeld_spin": -0.32}], "angles_degrees": {"Cl–Ni–Cl": [75]}, "zero_point_energy_eV": 0.059, "harmonic_wavenumbers_cm⁻¹": "177 355 420", "atoms_Å": "Ni 0.000 0.000 0.000; Cl -0.123 0.908 1.925; Cl 2.021 0.365 0.573"}}, {"species": "NiCl2⁻", "spin": "doublet", "⟨S²⟩_in_ωB97M-V": 0.76, "spins_relaxed": ["doublet", "quartet"], "starts_relaxed": {"by the learned potential": 20, "by DFT": 7}, "in_ωB97X-D3(BJ)": {"parts": [{"part": "Ni", "count": 1, "Hirshfeld_charge_e": -0.08, "Hirshfeld_spin": 0.94}, {"part": "Cl", "count": 2, "distances_Å": {"Ni–Cl": 2.158}, "Hirshfeld_charge_e": -0.46, "Hirshfeld_spin": 0.03}], "angles_degrees": {"Cl–Ni–Cl": [180]}, "zero_point_energy_eV": 0.055, "harmonic_wavenumbers_cm⁻¹": "89 113 282 399", "atoms_Å": "Ni 0.000 0.000 0.000; Cl -1.807 0.462 1.086; Cl 1.800 -0.465 -1.097"}}], "notes_on_the_results": {"doubts": ["The methods disagree on the spin of NiCl2⁺: the quartet is lower in PBE0-D3(BJ) and r²SCAN-D4, by up to 0.57 eV. The relaxed NiCl2⁺ is taken as the doublet in every method.", "The methods disagree on the spin of NiCl2⁺: in CCSD(T) the quartet, at the neutral's structure, is 0.12 eV below the relaxed doublet that is given, in electronic energy.", "In ωB97M-V, NiCl2⁺ is a mixture of spins (⟨S²⟩ is 1.50, against 0.75 for a pure doublet), and no energy is corrected for that.", "In the reference determinant of B2GP-PLYP-D3(BJ), NiCl is a mixture of spins (⟨S²⟩ is 1.59, against 0.75 for a pure doublet), which makes B2GP-PLYP-D3(BJ) less sure.", "In ωB97M-V and B2GP-PLYP-D3(BJ), NiCl slid away from the electronic state that it started in.", "The methods disagree on the spin of NiCl⁻: the singlet is lower in B2GP-PLYP-D3(BJ), by up to 0.49 eV. The relaxed NiCl⁻ is taken as the triplet in every method.", "In B2GP-PLYP-D3(BJ), NiCl2⁻ at the neutral's structure slid away from the electronic state that it started in.", "In PBE0-D3(BJ), r²SCAN-D4 and CCSD(T) the adiabatic ionisation energy is above the vertical one, by up to 0.59 eV in electronic energy, which a method's own lowest structures and states couldn't give. These are single points on ωB97X-D3(BJ)'s, so at least one of the two values is poor there."]}, "run_times": ["ωB97X-D3(BJ) relaxations of a neutral species, with its vibrations, and its single points in four functionals and with spin–orbit coupling, and its ions at that structure, its Hartree–Fock orbitals and its dipole in small fields, in PySCF, 3 runs (1 to 3 atoms): 20 to 566 s each on 4 vCPUs (AMD EPYC).", "CCSD(T) in a quadruple-zeta basis, in PySCF, 9 runs (2 to 3 atoms): 109 to 865 s each on 8 vCPUs (AMD EPYC, Intel Xeon).", "search over the ions' shapes, conformers and spins, with the learned potential OrbMol-v2 (3 atoms): 20 s on 4 vCPUs (AMD EPYC).", "ωB97X-D3(BJ) relaxations of a cation, with its vibrations, and its single points in four functionals and with spin–orbit coupling, in PySCF, 3 runs (1 to 3 atoms): 14 to 537 s each on 4 vCPUs (AMD EPYC).", "ωB97X-D3(BJ) relaxations of an anion, with its vibrations, and its single points in four functionals and with spin–orbit coupling, in PySCF, 3 runs (1 to 3 atoms): 13 to 558 s each on 4 vCPUs (AMD EPYC).", "CCSD(T) in a quadruple-zeta basis, in PySCF, 3 runs (1 atoms): 6 to 10 s each on 4 vCPUs (AMD EPYC)."]}